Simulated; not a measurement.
{"material": "Al3V", "space_group": "I4/mmm (139)", "method": "Plane-wave PAW DFT in our DFT code, on a perfect, fully ordered crystal, which may really be disordered, or stable only at another pressure or temperature. The main method, r²SCAN, relaxed it at 0 K within its space group, and searched its primitive cell for a lower electronic or magnetic state. Its Fermi surface is in r²SCAN, PBEsol, LAK (the meta-GGA of Lebeda, Aschebrock and Kümmel) and HSE06, all from that structure and any moments, with no further search. Spin–orbit coupling is left out unless it's named. The interpolated bands were cut into sheets at a row of energies, for a thermal mean at 295 K, and Chambers's formula was summed over the electrons' semiclassical orbits on them, without magnetic breakdown. Except in any section on phonons, the scattering isn't calculated. Every state is assumed to have either the same mean free path λ or the same relaxation time, whose size then cancels from the weak-field Hall coefficient.", "definitions": "The Hall tensor R is that of E = (R B) × J, and is negative for electrons. Its mean is a third of its trace. The Hall density is 1/|eR|, from that mean, and counts the carriers only for a single round pocket. ρλ is the resistivity times an equal path, and its mean is that of the mean conductivity. The Hall mobility is the size of the mean R over the mean resistivity, so in an anisotropic metal it mixes directions. It's left out where the anisotropy is extreme, or puts it above the mobility for every choice of axes. The ballistic conductance is per area of the named plane. x lies along a, y in the plane of a and b, and z at right angles to both.", "tests": "Our tests, as shares of a Hall tensor's largest component (or of 0.5e-10 m³/C, if that is more), for assumed scattering: in the main method, finer meshes and sheets moved about 4,000 metals' tensors at 0 K by a median 0.3%, about one in 100 by over 10%, and the worst by 56%. Our own sum over the triangles stands in for the orbits where the usual sheets failed, where ρλ differs over tenfold between directions, or where the tensors at 0 and 295 K lie very far apart. In PBEsol, VASP with BoltzTraP2 repeated 131 cells of up to 8 atoms within a median 2.5% for equal paths and 5% for equal times, though a tenth were over about 20% off, and the worst 73%. The finer settings moved the mean transverse magnetoresistance at 100 T nm by a median 0.3% of itself and up to 20%, where it's over 0.001%. HSE06's k-mesh is twice as coarse as the others', and neither it nor the phonons' meshes were tested.", "lab_check": "Our Hall coefficients missed their lab check, which was fixed beforehand for equal paths. In 15 nonmagnetic compounds at room temperature, two of them silicides and none an aluminide, the main method's differed from the measured ones by a median 59%, with one sign wrong, and 5 of 14 elements' signs were wrong too. For equal times the compounds' differed by 57%, with no sign wrong. With the phonons' own scattering they differed by 39%, with no sign wrong, in the 14 that gave a value. Most of the measurements are of films or were read off figures, and three doubtful ones were left out. Other studies of three of our worst misses, which we looked for only afterwards, differ from those used by up to tenfold and lie nearer to ours, so these figures may overstate our errors up to twofold.", "series": ["Crystals in I4/mmm with 1+2 Al and 1 X in the primitive cell: Hall coefficients"], "doubts": ["Some of these results are doubtful; see the notes after them."], "with_the_phonons'_scattering": {"method": "The linearised Boltzmann equation was solved at 295 K, at each functional's own 0 K lattice and without spin–orbit coupling, with harmonic phonons and their couplings from density-functional perturbation theory. It leaves out thermal expansion, anharmonicity, defects and all other scattering. The mean free path is ρλ over the resistivity, averaged over three axes.", "doubts": ["Some of these results are doubtful; see the notes after them."], "by_method": {"r²SCAN": {"Hall_coefficient_1e-10_m3_C": {"field along a": -123.0, "field along c": 10.2, "mean": -78.5}, "resistivity_uohm_cm": {"along a": 37.7, "along c": 26.6, "mean": 33.1}, "mean_free_path_nm": 28.0, "Hall_mobility_cm2_V_s": 240.0, "cell_lengths_A": [3.745, 3.745, 8.241]}, "PBEsol": {"Hall_coefficient_1e-10_m3_C": {"field along a": -55.4, "field along c": 72.1, "mean": -12.9}, "resistivity_uohm_cm": {"along a": 36.1, "along c": 25.3, "mean": 31.6}, "mean_free_path_nm": 21.9, "Hall_mobility_cm2_V_s": 41.0, "cell_lengths_A": [3.738, 3.738, 8.245]}, "RPBE": {"Hall_coefficient_1e-10_m3_C": {"field along a": -74.3, "field along c": 53.4, "mean": -31.7}, "resistivity_uohm_cm": {"along a": 42.7, "along c": 28.1, "mean": 36.4}, "mean_free_path_nm": 21.1, "Hall_mobility_cm2_V_s": 87.0, "cell_lengths_A": [3.796, 3.796, 8.365]}}, "the_resistivity's_lab_check": "This method missed its lab check. At room temperature the main method differed from the measured phonon-limited resistivities of 10 compounds by a factor of 1.6 on average (7 too low). Studies of one compound can differ by 70%. It differed from 16 less certain values, most of which include defects' resistance, by a factor of 1.9 on average (15 too low).", "notes_on_the_results": {"doubts": ["In RPBE the resistivity hadn't converged with the scattering's mesh."]}}, "Hall_coefficient_at_295_K_for_assumed_scattering_1e-10_m3_C": {"r²SCAN": {"equal_mean_free_paths": {"field along a": -5.58, "field along c": 64.4, "mean": 17.7}, "equal_relaxation_times": {"field along a": -110.0, "field along c": -42.9, "mean": -88.0}}, "PBEsol": {"equal_mean_free_paths": {"field along a": -9.42, "field along c": 58.9, "mean": 13.4}, "equal_relaxation_times": {"field along a": -66.2, "field along c": 4.52, "mean": -42.6}}, "LAK": {"equal_mean_free_paths": {"field along a": -4.89, "field along c": 46.9, "mean": 12.4}, "equal_relaxation_times": {"field along a": -118.0, "field along c": -64.3, "mean": -99.9}}, "HSE06": {"equal_mean_free_paths": {"field along a": -33.4, "field along c": 84.2, "mean": 5.83}, "equal_relaxation_times": {"field along a": -281.0, "field along c": -149.0, "mean": -237.0}}}, "its_mean_for_equal_paths": {"sign": "All 4 methods with a value have it positive, though they share that assumption.", "range_across_methods_1e-10_m3_C": 11.9, "as_percent_of_their_mean_size": 96.0, "equal_times_give_the_opposite_sign_in": ["r²SCAN", "PBEsol", "LAK", "HSE06"]}, "by_band_in_r²SCAN_for_equal_paths": {"about": "The bands near the Fermi level, upwards in energy, but for those with next to no part. Two that a screw axis sticks together on a face of the zone count as one.", "bands": [{"percent_of_the_conductivity": 0.0, "part_of_the_mean_Hall_coefficient_1e-10_m3_C": 0.065}, {"percent_of_the_conductivity": 53.8, "part_of_the_mean_Hall_coefficient_1e-10_m3_C": 53.8}, {"percent_of_the_conductivity": 45.8, "part_of_the_mean_Hall_coefficient_1e-10_m3_C": -35.3}, {"percent_of_the_conductivity": 0.4, "part_of_the_mean_Hall_coefficient_1e-10_m3_C": -0.836}]}, "magnetoresistance": {"about": "The rise of the resistivity in a field, in % and to no finer than 0.001, for equal paths. It depends only on the field times the path. A mean is over fields and currents along x, y and z. These values have no lab check.", "transverse_mean": {"r²SCAN": {"100 T nm": 2.9, "1000 T nm": 97.0}, "PBEsol": {"100 T nm": 2.5, "1000 T nm": 80.0}, "LAK": {"100 T nm": 3.1, "1000 T nm": 100.0}, "HSE06": {"100 T nm": 3.4, "1000 T nm": 120.0}}, "longitudinal_mean": {"r²SCAN": {"100 T nm": 0.65, "1000 T nm": 10.0}, "PBEsol": {"100 T nm": 0.63, "1000 T nm": 9.3}, "LAK": {"100 T nm": 0.8, "1000 T nm": 12.0}, "HSE06": {"100 T nm": 0.77, "1000 T nm": 14.0}}, "in_r²SCAN_at_100_T_nm": {"field along x": {"current along x": 0.79, "current along y": 2.6, "current along z": 3.6}, "field along y": {"current along x": 2.6, "current along y": 0.79, "current along z": 3.6}, "field along z": {"current along x": 2.5, "current along y": 2.5, "current along z": 0.36}}}, "Fermi_surface": {"r²SCAN": {"rho_lambda_1e-16_ohm_m2": {"along a": 113.0, "along c": 64.3, "mean": 90.1}, "mean_speed_1e5_m_s": 2.68, "ballistic_conductance_1e15_S_m2": {"(001)": 0.0995, "(100)": 0.072, "(110)": 0.069, "(101)": 0.0799, "(111)": 0.0748}}, "PBEsol": {"rho_lambda_1e-16_ohm_m2": {"along a": 82.3, "along c": 52.6, "mean": 69.3}, "mean_speed_1e5_m_s": 2.55, "ballistic_conductance_1e15_S_m2": {"(001)": 0.122, "(100)": 0.0962, "(110)": 0.0928, "(101)": 0.105, "(111)": 0.0992}}, "LAK": {"rho_lambda_1e-16_ohm_m2": {"along a": 120.0, "along c": 65.2, "mean": 93.8}, "mean_speed_1e5_m_s": 2.68, "ballistic_conductance_1e15_S_m2": {"(001)": 0.0979, "(100)": 0.0686, "(110)": 0.065, "(101)": 0.0764, "(111)": 0.0709}}, "HSE06": {"rho_lambda_1e-16_ohm_m2": {"along a": 199.0, "along c": 111.0, "mean": 158.0}, "mean_speed_1e5_m_s": 3.44, "ballistic_conductance_1e15_S_m2": {"(001)": 0.0575, "(100)": 0.0407, "(110)": 0.0388, "(101)": 0.0457, "(111)": 0.0427}}}, "at_0_K": {"Hall_coefficient_1e-10_m3_C": {"r²SCAN": {"equal_mean_free_paths": {"field along a": 27.1, "field along c": 80.9, "mean": 45.1}, "equal_relaxation_times": {"field along a": -110.0, "field along c": -57.9, "mean": -92.6}}, "PBEsol": {"equal_mean_free_paths": {"field along a": 13.4, "field along c": 64.2, "mean": 30.3}, "equal_relaxation_times": {"field along a": -66.2, "field along c": 15.2, "mean": -39.1}}, "LAK": {"equal_mean_free_paths": {"field along a": 31.2, "field along c": 74.8, "mean": 45.7}, "equal_relaxation_times": {"field along a": -115.0, "field along c": -101.0, "mean": -110.0}}, "HSE06": {"equal_mean_free_paths": {"field along a": 64.3, "field along c": 159.0, "mean": 95.9}, "equal_relaxation_times": {"field along a": -343.0, "field along c": -159.0, "mean": -282.0}}}, "largest_change_of_a_component_with_finer_meshes_and_sheets_in_r²SCAN": {"equal_mean_free_paths": {"1e-10_m3_C": 0.1, "percent_of_the_largest_component": 0.1}, "equal_relaxation_times": {"1e-10_m3_C": 0.21, "percent_of_the_largest_component": 0.2}}}, "copper_calculated_likewise": {"Hall_coefficient_at_295_K_1e-10_m3_C": {"with_the_phonons'_scattering": {"r²SCAN": -0.399, "PBEsol": -0.389, "RPBE": -0.477}, "equal_mean_free_paths": {"r²SCAN": -0.357, "PBEsol": -0.358, "LAK": -0.35, "HSE06": -0.375}, "equal_relaxation_times": {"r²SCAN": -0.452, "PBEsol": -0.453, "LAK": -0.444, "HSE06": -0.472}}, "transverse_magnetoresistance_at_100_T_nm_percent": {"r²SCAN": 0.027, "PBEsol": 0.027, "LAK": 0.027, "HSE06": 0.028}}, "structure_in_r²SCAN": {"conventional_cell": {"lengths_A": [3.7447, 3.7447, 8.2411], "angles_deg": [90.0, 90.0, 90.0]}, "primitive_vectors_A": [[-1.8724, 1.8724, 4.1206], [1.8724, -1.8724, 4.1206], [1.8724, 1.8724, -4.1206]], "fractional_sites": [["Al", 0.5, 0.5, 0.0], ["Al", 0.25, 0.75, 0.5], ["Al", 0.75, 0.25, 0.5], ["V", 0.0, 0.0, 0.0]]}, "notes_on_the_results": {"doubts": ["In HSE06 its Fermi surface is small, so a slight shift of its bands or slight doping could change these values greatly.", "The mean Hall coefficient's sign depends on the scattering: r²SCAN's for equal paths is the opposite of that for equal times and the phonons' own scattering in r²SCAN, PBEsol and RPBE, and so may be wrong.", "In r²SCAN its bands' parts of the mean Hall coefficient for equal paths nearly cancel, so unequal scattering could change even its sign."]}, "run_times": ["r²SCAN relaxation of the crystal, with a search for lower electronic states, in our DFT code (4 atoms): 205 s on 16 vCPUs (AMD EPYC).", "r²SCAN Fermi sheets at 295 K, with their orbits in a magnetic field, in our DFT code (4 atoms): 172 s on 16 vCPUs (Intel Xeon).", "r²SCAN Fermi sheets at 0 K, with their orbits in a magnetic field, in our DFT code, 2 runs (4 atoms): 45 to 51 s each on 16 vCPUs (Intel Xeon).", "PBEsol Fermi sheets at 295 K, with their orbits in a magnetic field, in our DFT code (4 atoms): 101 s on 16 vCPUs (AMD EPYC).", "PBEsol Fermi sheets at 0 K, with their orbits in a magnetic field, in our DFT code (4 atoms): 18 s on 16 vCPUs (AMD EPYC).", "LAK Fermi sheets at 295 K, with their orbits in a magnetic field, in our DFT code (4 atoms): 155 s on 16 vCPUs (Intel Xeon).", "LAK Fermi sheets at 0 K, with their orbits in a magnetic field, in our DFT code (4 atoms): 15 s on 16 vCPUs (AMD EPYC).", "HSE06 Fermi sheets at 295 K, with their orbits in a magnetic field, in our DFT code (4 atoms): 129 s on 16 vCPUs (AMD EPYC).", "HSE06 Fermi sheets at 0 K, with their orbits in a magnetic field, in our DFT code (4 atoms): 25 s on 16 vCPUs (AMD EPYC).", "r²SCAN phonons and their Hall coefficient, in our DFT code (4 atoms): 2,908 s on 32 vCPUs (AMD EPYC 9755).", "PBEsol relaxation of the crystal, with a search for lower electronic states, in our DFT code (4 atoms): 91 s on 32 vCPUs (AMD EPYC).", "PBEsol phonons and their Hall coefficient, in our DFT code (4 atoms): 2,809 s on 32 vCPUs (Intel Xeon).", "RPBE relaxation of the crystal, with a search for lower electronic states, in our DFT code (4 atoms): 81 s on 32 vCPUs (AMD EPYC).", "RPBE phonons and their Hall coefficient, in our DFT code (4 atoms): 2,039 s on 32 vCPUs (Intel Xeon)."]}